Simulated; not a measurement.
{"formula": "Mg2Pd3Ag", "space_group": "P4/mmm", "property": "plasma frequency and Fermi velocity", "method": {"name": "r²SCAN", "program": "The DFT code and BoltzTraP2 26.3.1", "known_error": "In our tests on 28 metals, its plasma frequencies missed the measured ones by 13% in the median and were mostly too high, most of all in the magnets Fe and FeSn, at 1.7 and 2.6 times the measured."}, "notes": ["BoltzTraP2 interpolated the bands from 216 irreducible k-points. The sums over the Fermi surface are at 300 K, without spin–orbit coupling. The plasma frequency is Drude's, unscreened. All electrons are taken to have one mean free path λ, which isn't calculated. Correlations that make electrons heavier are left out."], "caution": "The crystal's structure or ground state is in some doubt; see the notes after the results.", "values": {"plasma_frequency_eV": 6.55, "rms_fermi_velocity_1e5_m_per_s": 10.5, "resistivity_times_mean_free_path_1e-16_ohm_m2": 12.6, "lowest_plasma_frequency_eV": 6.13, "highest_plasma_frequency_eV": 7.32, "resistivity_times_mean_free_path_along_best_axis_1e-16_ohm_m2": 10.0, "resistivity_times_mean_free_path_along_worst_axis_1e-16_ohm_m2": 14.4}, "structure": {"cell": {"a": 3.066, "c": 10.038}, "sites": [["Mg", "2g", 0, 0, 0.1665], ["Pd", "1c", 0.5, 0.5, 0], ["Pd", "2h", 0.5, 0.5, 0.3218], ["Ag", "1b", 0, 0, 0.5]], "relaxed_in": "r²SCAN", "starting_structure": "a calculated one from the Alexandria database"}, "ground_state": {"method": "r²SCAN", "program": "dft", "energy_above_hull_meV_per_atom": 16, "magnetic_order": "none"}, "notes_on_the_results": {"notes": ["The plasma frequency is 6.13 eV in the ab plane and 7.32 along c, with a root mean square of 6.55. On their own k-mesh, these sums have 0.23 states per eV and atom at the Fermi level.", "The resistivity times λ is 14.4 × 10⁻¹⁶ Ω m² in the ab plane and 10.0 along c, with a harmonic mean of 12.6.", "The remaining notes are on the crystal's structure and ground state.", "Another structure of this formula, one from Alexandria in space group Cmmm, lies 15 meV per atom below the crystal."]}, "run_times": {"this_property": ["r²SCAN single point with band energies, 3 runs (6 atoms, 486 k-points): from 24 s (bands at 84 k-points) to 33 s (bands at 216 k-points) on 4 vCPUs (Intel Xeon), summing to 87 s.", "BoltzTraP2, band interpolation and Boltzmann transport, 2 runs (6 atoms, 5 bands): 9 s (84 irreducible k-points) and 10 s (216 irreducible k-points) on 4 vCPUs (AMD EPYC).", "Together these used 7.1 vCPU-minutes."]}}